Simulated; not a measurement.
{"formula": "La3Pd3Au", "space_group": "C2/m", "property": "Bader charges", "method": {"name": "r²SCAN, with Bader's analysis of the density", "program": "our DFT code", "known_error": "In our tests on over 100 crystals, our DFT code's and VASP's mean charges of an element differed by 0.01 e in the median, and by about 0.3 e at most, in perchlorates, where our DFT code's match a calculation with all the electrons."}, "notes": ["Sites are numbered by element in the order of the structure's list, and are given only where an element's atoms differ by 0.05 e or more.", "A Bader charge is not an oxidation state: in a salt it's usually smaller, and in an alloy it also counts how the atoms share the space.", "Our own script averages the atoms' charges, and gives any maximum of the density on a bond between two like atoms of a non-metal or metalloid to those atoms.", "Electrons between the atoms, as in an electride, count as an atom's unless the density has a maximum there.", "The values leave out spin–orbit coupling."], "values": {"mean_charges_e": {"La": 1.46, "Pd": -1.13, "Au": -0.99}, "charges_of_unlike_sites_e": {"La1": 1.54, "La2": 1.39, "La3": 1.45, "Pd1": -0.71, "Pd2": -1.38, "Pd3": -1.3}, "mean_basin_volumes_Å3": {"La": 22.9, "Pd": 26.1, "Au": 25.3}}, "structure": {"cell": {"a": 10.999, "b": 4.107, "c": 15.92, "beta": 106.6}, "sites": [["La", "4i", 0.0265, 0, 0.3896], ["La", "4i", 0.1047, 0, 0.9239], ["La", "4i", 0.2285, 0, 0.2243], ["Pd", "4i", 0.3676, 0, 0.4695], ["Pd", "4i", 0.3818, 0, 0.9248], ["Pd", "4i", 0.5029, 0, 0.2243], ["Au", "4i", 0.2695, 0, 0.6271]], "relaxed_in": "r²SCAN", "starting_structure": "a calculated one from the Alexandria database"}, "ground_state": {"method": "r²SCAN", "program": "our DFT code", "energy_above_hull_meV_per_atom": 41, "magnetic_order": "none"}, "run_times": {"this_property": ["Our DFT code, r²SCAN single point with Bader charges (14 atoms, 288 k-points): 69 s on 16 vCPUs (Intel Xeon)."]}}